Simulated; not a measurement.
{"formula": "Y2ZrSe5", "space_group": "Pnma", "property": "relaxed structure and formation energy", "method": {"name": "r²SCAN", "program": "dft", "known_error": "On compounds other than oxides and halides in our tests, it missed measured formation enthalpies by 0.06 eV per atom and volumes by 1.6% on average. Its competing phases and elements may have used any of our builds. Put on one zero, their energies agreed within 0.13 meV per atom in nine of ten, but about one magnetic run in fifty ended in another state."}, "notes": ["A learned potential took the relaxation's first steps, and DFT finished it. No distortion of lower symmetry was looked for, except any that an order of spins or orbitals brings, so the crystal may be unstable against one.", "The hull is built from a list of measured and predicted phases of these elements, in the same method. Most of those were relaxed by a learned potential and then loosely by DFT, which in a few left the potential's cell as it was.", "In our tests the cohesive energies of 22 transition metals missed by 0.4 eV per atom on average, and a compound carries its elements' errors in proportion.", "A label such as Se1 counts that element's sites, in the structure's order.", "Our list of phases has no other structure of this formula, so none was compared.", "The gap in r²SCAN is typically 20 to 30% too narrow, by our tests."], "structure": {"cell": {"a": 12.2, "b": 8.078, "c": 7.62}, "sites": [["Y", "8d", 0.1802, 0.0042, 0.0191], ["Zr", "4c", 0.4952, 0.25, 0.0792], ["Se", "4c", 0.2081, 0.25, 0.3076], ["Se", "4c", 0.3206, 0.25, 0.8284], ["Se", "4c", 0.4972, 0.25, 0.4495], ["Se", "8d", 0.096, 0.0372, 0.6597]], "relaxed_in": "r²SCAN", "before_relaxation": {"source": "a guess, made by putting other elements into another crystal's structure, and relaxing or resizing it with learned potentials", "space_group": "Pnma", "cell": {"a": 12.133, "b": 8.096, "c": 7.614}, "sites": [["Y", "8d", 0.1788, 0.0039, 0.0228], ["Zr", "4c", 0.4935, 0.25, 0.078], ["Se", "4c", 0.2071, 0.25, 0.3105], ["Se", "4c", 0.3191, 0.25, 0.8305], ["Se", "4c", 0.4963, 0.25, 0.449], ["Se", "8d", 0.0951, 0.0372, 0.6606]]}}, "values": {"formation_energy_eV_per_atom": -1.923, "energy_above_hull_meV_per_atom": 42, "cohesive_energy_eV_per_atom": 5.24, "band_gap_eV": 1.24, "gap_is_direct": true, "least_direct_gap_eV": 1.24, "density_g_per_cm3": 5.87, "volume_Å3_per_atom": 23.47, "magnetic_order": "none", "dimensions_of_bonding": 3, "is_polar": false, "nearest_neighbours_Å": {"Zr–Se": 2.64, "Y–Se": 2.94}, "neighbours": {"Y": "8 Se at 2.94 to 3.13 Å", "Zr": "7 Se at 2.64 to 2.86 Å", "Se1": "1 Zr at 2.74 Å and 4 Y (2 at 2.95 and 2 at 2.98 Å)", "Se2": "1 Zr at 2.86 Å and 4 Y (2 at 3.00 and 2 at 3.13 Å)", "Se3": "1 Zr at 2.82 Å and 4 Y (2 at 3.00 and 2 at 3.03 Å)", "Se4": "2 Zr at 2.64 and 2.79 Å and 2 Y at 2.94 and 2.95 Å"}, "shortest_distances_of_other_pairs_Å": {"Y–Y": 3.97}, "lowest_mixture_of_other_formulas": [{"formula": "Y2Se3", "space_group": "Fddd", "share_of_atoms": 0.625, "formation_energy_eV_per_atom": -2.198, "structure_is_from": "the Materials Project"}, {"formula": "ZrSe2", "space_group": "P-3m1", "share_of_atoms": 0.375, "formation_energy_eV_per_atom": -1.577, "structure_is_from": "the Materials Project"}], "energy_above_that_mixture_meV_per_atom": 42}, "notes_on_the_results": {"notes": ["Through its 8 Se, Y shares faces with 4 Y, edges with 1 Y and 4 Zr, and corners with 6 Y and 2 Zr. Through its 7 Se, Zr shares edges with 8 Y and 2 Zr, and corners with 4 Y.", "The formation energy is relative to hcp Y (ferromagnetic in r²SCAN, unlike the real metal; the moments lower that metal by about 40 meV per Y atom), ω-Zr (lower in r²SCAN than its usual form) and trigonal Se.", "The relaxed crystal is itself among the listed phases, one built by analogy with a form of Sm₂ZrSe₅.", "No moments survive from a start with parallel spins.", "The band gap is direct, at Γ."]}, "run_times": {"relaxation_and_ground_state": ["The learned potential PET-MAD, first guess at the structure, which DFT may not use (32 atoms): 17 s on 4 vCPUs (AMD EPYC).", "r²SCAN single point, 2 runs (32 atoms): 24 s (18 k-points, spin-polarised) and 25 s (75 k-points) on 16 vCPUs (Intel Xeon).", "r²SCAN relaxation (32 atoms, 18 k-points, 6 steps): 21 s on 16 vCPUs (Intel Xeon).", "r²SCAN single point with band energies, 2 runs (32 atoms, 18 k-points): 10 s (bands at 5 k-points) and 67 s (bands at 60 k-points) on 16 vCPUs (Intel Xeon).", "Together these used 40 vCPU-minutes."]}}